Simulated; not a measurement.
{"formula": "AgMg2GaS4", "space_group": "I-42m", "property": "point defect", "of": {"defect": "Li on Mg's site"}, "method": {"name": "HSE06 supercell at one k-point, with the atoms held where r²SCAN left them after a search in PBEsol, and corrected for its size", "program": "VASP 6.6.1, with our DFT code for the band gap and the permittivities, and pydefect 0.10.1 for the correction", "known_error": "Only two deep acceptors' levels were checked, which were 0.06 and 0.13 eV deeper than measured; it binds localised holes less deeply than our study in r²SCAN, by up to 2 eV in the widest gaps."}, "notes": ["This Li has no valence electron left to give once the defect's charge is −1, so at +1 the further holes are on the host's atoms. Only the nearest neighbours are listed, so longer bonds may be left out.", "The remaining notes are on the crystal's structure and ground state.", "r²SCAN puts Cu's and Ag's filled d levels too high, so such a compound's gap is typically 0.6 to 1.1 eV too narrow, and can close."], "caution": "Some of these results are doubtful; see the notes after them.", "structure": {"cell": {"a": 5.737, "c": 10.749}, "sites": [["Ag", "2a", 0, 0, 0], ["Mg", "4d", 0, 0.5, 0.25], ["Ga", "2b", 0, 0, 0.5], ["S", "8i", 0.2285, 0.2285, 0.3763]], "relaxed_in": "r²SCAN", "starting_structure": "a calculated one from the Alexandria database"}, "values": {"host_band_gap_eV": 3.27, "stable_charges": null, "transition_levels": [{"charges": "+1/0", "above_valence_band_eV": null, "below_conduction_band_eV": null}, {"charges": "0/-1", "above_valence_band_eV": null, "below_conduction_band_eV": null}]}, "ground_state": {"method": "r²SCAN", "program": "our DFT code", "energy_above_hull_meV_per_atom": 12, "magnetic_order": "none"}, "notes_on_the_results": {"notes": ["Charges from +3 to −1 were calculated, in a supercell of 48 atoms whose images lie 10.5 Å apart. There, at one mean-value k-point, away from Γ, VASP relaxed 14 defect structures with PBEsol, and then, with r²SCAN, the best at each charge that the defect held. A relaxation stops, often at its first step in the second functional, once it is predicted to gain under 4 meV more in the first or 8 meV in the second, and that gain is counted. One that runs out of steps may have up to 50 meV left. The size correction (after Kumagai and Oba) uses a static permittivity of 7.3.", "VASP then ran HSE06 on four of the defect's structures and on the perfect cell, with the atoms held. Those are the states that were stable in r²SCAN or might become so, and the hybrid hasn't tested any other charge. The valence-band top is the perfect cell's highest level, moved by r²SCAN's step from its k-point to the true top, and the gap of 3.3 eV is HSE06's by our DFT code.", "As the Fermi level rises through the gap, the defect's charge seems to go from +1 to 0, then −1. (+1/0) isn't settled: at a charge of 0, the study in r²SCAN, with self-interaction taken out, traps its hole, and the hybrid binds it less than that study does, and by under 0.6 eV if at all, on a structure from that study. The charge of +1 may not be stable at all, since the state at a charge of 0 may lie lower. (0/−1) isn't settled: at a charge of 0, the study in r²SCAN, with self-interaction taken out, traps its hole, and the hybrid binds it less than that study does, and by under 0.6 eV if at all, on a structure from that study. Whatever that state's energy, the charges +1 and −1 cross 0.40 eV above the valence-band top and 2.87 eV below the conduction-band bottom, so the acceptor level is at least that deep.", "Counting from the valence-band top, the study from r²SCAN's energies, in the same gap, has (0/−1) at 0.85 eV. That study's energy at a charge of 0 isn't plain r²SCAN's, whose self-interaction tends to spread a carrier. The trapped hole's energy is taken from its orbital, as calculated in the same structure without that carrier.", "At a charge of −1, it has 4 S at 2.41 Å, where Mg had 4 S at 2.45 Å. At a charge of +1, it has 4 S at 2.28 to 2.45 Å, where Mg had 4 S at 2.45 Å, and lies 0.4 Å off the site, and one S atom has moved 1.2 Å off its site, and two S have formed a bond of 2.11 Å.", "With self-interaction taken out, the study in r²SCAN traps a hole 0.85 eV from the valence-band top, at a charge of 0. Methods can differ by half an eV or more on such a carrier, even on one structure.", "These further numbers aren't settled. A state at a charge of 0 isn't counted, since a carrier is bound less than in r²SCAN with its self-interaction taken out. If it is counted, then by HSE06's own states, at +1, 0 and −1, (+1/0) lies 0.30 eV above the valence-band top, and (0/−1) lies 0.49 eV above the valence-band top.", "No starting structure put a second hole into the first one's distortion, so a state with two may lie lower than any here, which would deepen its level or add one.", "HSE06 often makes so wide a gap too narrow, by a few tenths of an eV or, in the widest, by over 2 eV, so levels may lie further from one edge or both than is given, and one just inside the true gap may be missed."]}, "run_times": {"this_property": ["Our DFT code, r²SCAN single point (8 atoms, 75 k-points): 8 s on 4 vCPUs (Intel Xeon Platinum 8488C).", "Our DFT code, HSE06 single point with band energies (8 atoms, 75 k-points, bands at 1 k-point): 30 s on 16 vCPUs (AMD EPYC).", "Our DFT code, r²SCAN single point with band energies (8 atoms, 5×5×5 k-mesh, bands at 4 k-points): 5 s on 4 vCPUs (Intel Xeon 6975P-C).", "Our DFT code, r²SCAN DFPT Γ-point phonons, permittivity and Born charges with their ground state (8 atoms, 5×5×5 k-mesh, further k-points of its own for the field's response): 43 s on 4 vCPUs (AMD EPYC 9R45).", "pydefect, finite-size charge corrections, 23 runs: 2 to 5 s each on 4 vCPUs, summing to 62 s.", "Its runs, timed or not, include those on the perfect crystal, and the semilocal search for the defect's structures."]}}